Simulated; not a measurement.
{"formula": "CaMnO3", "space_group": "P6_322", "property": "band gap", "method": {"name": "HSE06, without phonons or spin–orbit coupling", "program": "dft", "known_error": "In our tests on 44 magnetic insulators of 3d metals, HSE06 missed the measured gap, mostly an edge of absorption, by 0.7 eV on average, and was usually too wide."}, "notes": ["Excitations within a partly filled d shell can absorb light far below this gap.", "The remaining notes are on the crystal's structure and ground state.", "r²SCAN+U can choose the wrong magnetic order, or give one to a crystal that really has none."], "caution": "The crystal's structure or ground state is in some doubt; see the notes after the results.", "values": {"band_gap_eV": 4.12, "gap_type": "indirect", "valence_top_at": "Γ", "conduction_bottom_at": "M", "least_direct_gap_eV": 4.15, "least_direct_gap_at": "M", "sizes_of_the_largest_moments_within_atomic_spheres_μB": {"Mn": 2.59}}, "measured": ["Measured on CaMnO3 (Pnma): band gap 1.55 eV (onset of optical conductivity).", "Measured on CaMnO3 (Pnma): optical gap 1.55 eV (at room temperature, from the onset of optical conductivity).", "Measured on CaMnO3 (perovskite, Pnma): ordered moment 2.7 μB (for Mn, 97% of Mn as Mn4+)."], "structure": {"cell": {"a": 5.448, "c": 4.911}, "sites": [["Ca", "2c", "1/3", "2/3", 0.25], ["Mn", "2b", 0, 0, 0.25], ["O", "6g", 0.7329, 0, 0]], "relaxed_in": "r²SCAN+U (U = 1.7 eV on Mn)", "starting_structure": "a calculated one from the Alexandria database"}, "ground_state": {"method": "r²SCAN+U", "program": "dft", "energy_above_hull_meV_per_atom": 25, "band_gap_eV": 2.92, "magnetic_order": "antiferromagnetic"}, "notes_on_the_results": {"notes": ["The remaining notes are on the crystal's structure and ground state.", "Another structure of this formula, one from the Materials Project in space group Pnma, lies 12 meV per atom below the crystal."]}, "run_times": {"this_property": ["HSE06 single point with band energies (10 atoms, 80 k-points, bands at 6 k-points, spin-polarised): 50 s on 16 vCPUs (AMD EPYC)."]}}